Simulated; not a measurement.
{"formula": "Sr2MgPd3As4", "space_group": "P-4m2", "property": "plasma frequency and Fermi velocity", "method": {"name": "r²SCAN", "program": "The DFT code and BoltzTraP2 26.3.1", "known_error": "In our tests on 28 metals, its plasma frequencies missed the measured ones by 13% in the median and were mostly too high, most of all in the magnets Fe and FeSn, at 1.7 and 2.6 times the measured."}, "notes": ["BoltzTraP2 interpolated the bands from 252 irreducible k-points. The sums over the Fermi surface are at 300 K, without spin–orbit coupling. The plasma frequency is Drude's, unscreened. All electrons are taken to have one mean free path λ, which isn't calculated. Correlations that make electrons heavier are left out."], "values": {"plasma_frequency_eV": 3.55, "rms_fermi_velocity_1e5_m_per_s": 5.89, "resistivity_times_mean_free_path_1e-16_ohm_m2": 23.7, "lowest_plasma_frequency_eV": 2.16, "highest_plasma_frequency_eV": 4.07, "resistivity_times_mean_free_path_along_best_axis_1e-16_ohm_m2": 18.2, "resistivity_times_mean_free_path_along_worst_axis_1e-16_ohm_m2": 59.1}, "structure": {"cell": {"a": 4.411, "c": 10.594}, "sites": [["Sr", "2g", 0, 0.5, 0.2616], ["Mg", "1a", 0, 0, 0], ["Pd", "1b", 0.5, 0.5, 0], ["Pd", "2g", 0, 0.5, 0.6165], ["As", "1c", 0.5, 0.5, 0.5], ["As", "1d", 0, 0, 0.5], ["As", "2g", 0, 0.5, 0.8572]], "relaxed_in": "r²SCAN", "starting_structure": "a calculated one from the Alexandria database"}, "ground_state": {"method": "r²SCAN", "program": "dft", "energy_above_hull_meV_per_atom": 42, "magnetic_order": "none"}, "notes_on_the_results": {"notes": ["The plasma frequency is 4.07 eV in the ab plane and 2.16 along c, with a root mean square of 3.55. On their own k-mesh, these sums have 0.29 states per eV and atom at the Fermi level.", "The resistivity times λ is 18.2 × 10⁻¹⁶ Ω m² in the ab plane and 59.1 along c, with a harmonic mean of 23.7."]}, "run_times": {"this_property": ["r²SCAN single point with band energies (10 atoms, 256 k-points, bands at 50 k-points): 36 s on 4 vCPUs (AMD EPYC).", "r²SCAN single point with band energies, 4 runs (10 atoms, 256 k-points): from 15 s (bands at 252 k-points) to 39 s (bands at 320 k-points) on 16 vCPUs (AMD EPYC), summing to 1.7 min.", "BoltzTraP2, band interpolation and Boltzmann transport, 3 runs (10 atoms): from 4 s (5 bands, 105 irreducible k-points) to 5 s (5 bands, 252 irreducible k-points) on 4 vCPUs (AMD EPYC), summing to 14 s.", "Together these used 31 vCPU-minutes."]}}